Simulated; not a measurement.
{"formula": "Fe3B2", "space_group": "P4/mbm", "property": "surface energy and work function", "of": {"face": "(1 0 0)", "termination": "half a plane of Fe, with B at 0.64 Å beneath it as cut"}, "method": {"name": "r²SCAN on a slab", "program": "dft", "known_error": "In our r²SCAN tests on four faces of Fe and Ni, work functions were 0.25 to 1.0 eV too low, and Fe's mean surface energy matched measurement; other magnets' are untested."}, "notes": ["The slab was started in the crystal's magnetic order, and no other was tried at the face.", "The surface stress is rough: in our test on one face of a metal, it went from 0.8 to 1.9 N/m with the mesh and the thickness.", "The moments are sizes, for each element's outermost atoms, however deep those lie. Each is within a sphere whose radius is about 0.4 of its atom's shortest bond, so a change in that bond at the face changes the value by that alone.", "The cut leaves half of one plane on each side, and a face that ends in a whole plane can have very different values.", "The cut breaks 43.8 Fe–Fe (2.50 to 2.88 Å), 37.5 Fe–B (2.19 to 2.22 Å) and 6.3 B–B (1.80 Å) bonds per nm², for the two new faces together.", "The slab is bare and stoichiometric. A learned potential (PET-OMat) chose its cut and starting positions, from which r²SCAN relaxed it. A reconstruction may have been missed, and no other thickness was tried.", "The remaining notes are on the crystal's structure and ground state.", "r²SCAN can give a metal moments that are too large, or that the real one lacks, and can choose the wrong order."], "values": {"surface_energy_J_per_m2": 3.07, "work_function_eV": 4.33, "tensile_surface_stress_averaged_over_directions_N_per_m": 3.4, "outer_atoms_move_out_from_slab_middle_A": {"Fe": -0.04}, "moment_within_spheres_of_topmost_atoms_μB": {"Fe": 2.82}, "their_moment_within_spheres_in_the_crystal_μB": {"Fe": 2.67}}, "structure": {"cell": {"a": 5.525, "c": 2.896}, "sites": [["Fe", "2a", 0, 0, 0], ["Fe", "4h", 0.1757, 0.6757, 0.5], ["B", "4g", 0.3848, 0.8848, 0]], "relaxed_in": "r²SCAN", "starting_structure": "a calculated one from the Open Quantum Materials Database", "slab": {"atoms": 40, "thickness_A": 11.0, "surface_cell": {"a": 2.9, "b": 11.05, "gamma": 90.0}}}, "ground_state": {"method": "r²SCAN", "program": "dft", "energy_above_hull_meV_per_atom": 0, "magnetic_order": "ferromagnetic"}, "notes_on_the_results": {"notes": ["Another cut of this face gives 3.1 J/m²."]}, "run_times": {"this_property": ["The learned potential PET-OMat, first guess at the structure, which DFT may not use (10 atoms): 8 s on 4 vCPUs (AMD EPYC).", "The learned potential PET-OMat, screening and relaxations of candidate slabs, 3 runs (at most 96 atoms): from 38 s (1 face) to 2.4 min (11 faces) on 16 vCPUs (AMD EPYC), summing to 3.9 min.", "r²SCAN relaxation in a fixed cell, 5 runs (spin-polarised, cell with vacuum): from 32 s (20 atoms, 91 k-points, 5 steps) to 2.1 min (60 atoms, 35 k-points, 5 steps) on 16 vCPUs (AMD EPYC), summing to 6.9 min.", "r²SCAN single point, 10 runs (spin-polarised): from 19 s (10 atoms, 2,280 k-points) to 2.8 min (60 atoms, 70 k-points, cell with vacuum) on 16 vCPUs (AMD EPYC), summing to 11 min.", "Together these used 5.9 vCPU-hours.", "These runs were for 5 cuts of its faces together."]}}